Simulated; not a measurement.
{"formula": "Ba4CoNbO8", "space_group": "Cmmm", "property": "phonon spectrum", "method": {"name": "harmonic phonons by finite displacements in r²SCAN+U", "program": "The DFT code for the forces and phonopy 4.13 for the interpolation, with our own scripts for the force constants and sums", "known_error": "In our tests of r²SCAN on magnetic insulators, mostly with a U, the highest optical frequency at Γ, without any longitudinal shift, was typically 1% from the measured one and at worst 35% (17 crystals), and the entropy, which lacks the spins' part, up to 22% too low (4)."}, "notes": ["The force constants are from frozen waves at 6 distinct wavevectors, on a superlattice that is at least 11 Å across.", "The LO–TO splitting is from Born charges and ε∞ found by perturbation theory with PBEsol+U, on the crystal as relaxed in PBEsol+U, with a U of 3.32 eV on Co, so the longitudinal modes and the highest frequency are less sure than the rest.", "The sums over the modes are given whether or not the crystal survives to each temperature, and leave out anharmonicity, thermal expansion and the spins' part.", "An instability between the calculated wavevectors could be missed, as could a weak one to a uniform strain.", "The Debye temperature is that of a Debye spectrum with the same mean frequency, and can lie far from the usual one, which rests on the sound waves.", "The dispersion's lines are in the reciprocal axes of the conventional cell, and run from Γ up to the wave that doubles the primitive cell. A point with * is interpolated, which is least sure for the lowest branches, and can make a real mode imaginary. At ζ = 0 the longitudinal modes have their shift for that direction.", "Wavevectors q are in the reciprocal axes of the conventional cell. After ≡ comes the shortest equivalent one.", "The remaining notes are on the crystal's structure and ground state.", "In our tests on oxides, the gap in r²SCAN with a U missed measured ones by 0.5 eV on average, and was about as often too wide as too narrow.", "r²SCAN+U can choose the wrong magnetic order, or give one to a crystal that really has none."], "structure": {"cell": {"a": 5.811, "b": 13.151, "c": 5.798}, "sites": [["Ba", "4i", 0, 0.3558, 0], ["Ba", "4j", 0, 0.1421, 0.5], ["Co", "2a", 0, 0, 0], ["Nb", "2c", 0.5, 0, 0.5], ["O", "4i", 0, 0.1466, 0], ["O", "4j", 0, 0.346, 0.5], ["O", "8o", 0.2589, 0, 0.2577]], "relaxed_in": "r²SCAN+U (U = 2.3 eV on Co)", "starting_structure": "a calculated one, made by putting other elements into a structure from the Materials Project or the Crystallography Open Database and relaxing it with the learned potential PET-OMat"}, "values": {"has_imaginary_modes": false, "highest_frequency_cm-1": 738, "optical_frequencies_at_gamma_cm-1": [85, 88, 89, 105, 105, 105, 110, 128, 140, 140, 144, 153, 167, 180, 182, 185, 185, 212, 224, 227, 248, 249, 272, 275, 303, 342, 345, 371, 387, 388, 393, 410, 445, 455, 518, 519, 531, 535, 738], "frequencies_at_zone_boundary_cm-1": {"q = (1, 0, 0) ≡ (0, 1, 0)": [48, 48, 75, 78, 86, 98, 103, 103, 109, 110, 128, 138, 138, 141, 143, 175, 182, 185, 186, 188, 217, 226, 227, 241, 242, 275, 280, 301, 341, 344, 387, 388, 394, 403, 434, 447, 518, 519, 531, 563, 580, 738], "q = (0, 0, 1/2)": [64, 66, 67, 75, 84, 88, 95, 97, 113, 114, 115, 138, 156, 163, 169, 173, 193, 197, 203, 212, 223, 237, 246, 257, 269, 278, 313, 325, 339, 360, 375, 377, 377, 433, 439, 455, 456, 485, 506, 553, 664, 724], "q = (1/2, 1/2, 0)": [67, 72, 73, 73, 89, 95, 96, 103, 109, 118, 119, 130, 157, 161, 169, 175, 182, 191, 197, 199, 232, 246, 246, 252, 269, 278, 294, 324, 338, 350, 377, 393, 394, 416, 426, 468, 486, 487, 502, 552, 663, 726], "q = (1, 0, 1/2) ≡ (0, 1, 1/2)": [70, 78, 81, 85, 86, 88, 103, 107, 109, 115, 122, 130, 158, 164, 169, 171, 173, 180, 186, 199, 238, 248, 250, 252, 269, 280, 287, 325, 338, 344, 376, 406, 407, 415, 417, 470, 486, 492, 509, 553, 658, 726], "q = (1/2, 1/2, 1/2)": [72, 72, 80, 84, 94, 95, 97, 105, 106, 109, 136, 150, 154, 156, 167, 170, 184, 190, 190, 195, 245, 246, 265, 268, 273, 273, 276, 334, 345, 366, 379, 388, 402, 419, 437, 447, 467, 495, 528, 530, 652, 718]}, "dispersion_cm-1": {"(ζ, 0, 0)": {"ζ = 0": [0, 0, 0, 85, 88, 89, 105, 105, 105, 110, 128, 140, 144, 153, 159, 167, 182, 185, 185, 200, 224, 227, 247, 248, 249, 275, 303, 317, 345, 371, 387, 388, 393, 410, 417, 445, 455, 518, 531, 535, 612, 738], "ζ = 1/2*": [65, 67, 75, 86, 89, 89, 90, 106, 109, 120, 122, 126, 157, 161, 170, 175, 177, 195, 198, 205, 228, 243, 247, 252, 269, 278, 295, 324, 338, 365, 375, 377, 401, 414, 441, 453, 481, 487, 506, 552, 663, 726], "ζ = 1": [48, 48, 75, 78, 86, 98, 103, 103, 109, 110, 128, 138, 138, 141, 143, 175, 182, 185, 186, 188, 217, 226, 227, 241, 242, 275, 280, 301, 341, 344, 387, 388, 394, 403, 434, 447, 518, 519, 531, 563, 580, 738]}, "(0, ζ, 0)": {"ζ = 0": [0, 0, 0, 85, 88, 89, 105, 105, 105, 110, 128, 140, 140, 144, 153, 180, 182, 185, 185, 199, 212, 224, 228, 248, 249, 272, 275, 303, 342, 345, 387, 388, 393, 409, 443, 445, 518, 519, 531, 535, 593, 738], "ζ = 1/2*": [31, 31, 65, 82, 84, 93, 93, 107, 108, 109, 125, 139, 139, 147, 161, 162, 185, 185, 187, 190, 220, 222, 228, 244, 245, 275, 277, 302, 343, 343, 387, 387, 395, 406, 430, 454, 518, 519, 531, 546, 589, 738], "ζ = 1": [48, 48, 75, 78, 86, 98, 103, 103, 109, 110, 128, 138, 138, 141, 143, 175, 182, 185, 186, 188, 217, 226, 227, 241, 242, 275, 280, 301, 341, 344, 387, 388, 394, 403, 434, 447, 518, 519, 531, 563, 580, 738]}, "(0, 0, ζ)": {"ζ = 0": [0, 0, 0, 85, 88, 89, 105, 105, 105, 110, 128, 140, 144, 153, 160, 167, 180, 182, 185, 212, 216, 227, 246, 248, 249, 272, 303, 323, 342, 371, 387, 388, 393, 410, 418, 445, 455, 519, 531, 535, 611, 738], "ζ = 1/4*": [38, 38, 72, 80, 83, 93, 96, 98, 102, 111, 131, 137, 148, 154, 167, 181, 182, 183, 208, 219, 219, 224, 233, 257, 262, 271, 318, 323, 334, 364, 380, 383, 384, 423, 430, 450, 456, 499, 517, 546, 639, 733], "ζ = 1/2": [64, 66, 67, 75, 84, 88, 95, 97, 113, 114, 115, 138, 156, 163, 169, 173, 193, 197, 203, 212, 223, 237, 246, 257, 269, 278, 313, 325, 339, 360, 375, 377, 377, 433, 439, 455, 456, 485, 506, 553, 664, 724]}}, "density_of_states": {"bin_width_cm-1": 40, "percent_of_modes": [0, 7, 16, 9, 12, 7, 11, 2, 6, 7, 6, 4, 4, 4, 0, 1, 2, 0, 2]}, "mean_frequency_cm-1": 268, "mean_frequency_by_element_cm-1": {"Ba": 107, "Co": 224, "Nb": 254, "O": 356}, "debye_temperature_of_the_mean_frequency_K": 514, "widest_gap_cm-1": 54, "branch_groups": [{"branches": 40, "range_cm-1": [0, 563], "kinetic_energy_percent": {"O": 55, "Ba": 30}}, {"branches": 1, "range_cm-1": [580, 664], "kinetic_energy_percent": {"O": 93}}, {"branches": 1, "range_cm-1": [718, 738], "kinetic_energy_percent": {"O": 100}}], "zero_point_energy_meV_per_atom": 49.8, "vibrational_free_energy_meV_per_atom": {"50 K": 49, "100 K": 47, "200 K": 33, "298 K": 11, "600 K": -97, "1000 K": -298}, "vibrational_entropy_J_per_K_mol_atoms": {"50 K": 2.3, "100 K": 7.8, "200 K": 18.0, "298 K": 25.9, "600 K": 41.8, "1000 K": 54.1}, "isochoric_heat_capacity_J_per_K_mol_atoms": {"50 K": 4.9, "100 K": 11.2, "200 K": 18.1, "298 K": 21.1, "600 K": 23.8, "1000 K": 24.5}, "isochoric_specific_heat_at_298_K_J_per_g_K": 0.357, "mean_on_site_force_constant_N_per_m": {"Ba": 110, "Co": 204, "Nb": 445, "O": 141}, "rms_displacement_along_one_axis_at_298_K_Å": {"Ba": 0.082, "Co": 0.072, "Nb": 0.063, "O": 0.092}, "rms_displacement_along_one_axis_at_0_K_Å": {"Ba": 0.036, "Co": 0.039, "Nb": 0.032, "O": 0.061}, "rms_displacement_by_axis_at_298_K_Å": {"Ba": {"a": 0.086, "b": 0.074, "c": 0.086}, "Co": {"a": 0.072, "b": 0.071, "c": 0.072}, "Nb": {"a": 0.061, "b": 0.067, "c": 0.061}, "O": {"a": 0.095, "b": 0.087, "c": 0.094}}}, "ground_state": {"method": "r²SCAN+U", "program": "dft", "energy_above_hull_meV_per_atom": 0, "magnetic_order": "antiferromagnetic", "kind_of_order_is_decided_in_this_method": false}, "notes_on_the_results": {"notes": ["The optical frequencies at Γ are without the shift of the longitudinal modes, which takes none above the highest.", "The zone's boundary is listed only where a wave doubles the cell. The softest mode there has 63% of its kinetic energy on Ba, 15% on O and 13% on Nb, and moves the atoms mostly along a.", "The forces are those of its calculated antiferromagnetic order at 0 K."]}, "run_times": {"this_property": ["r²SCAN+U single point, 65 runs (spin-polarised): from 38 s (28 atoms, 64 k-points) to 2.1 min (56 atoms, 32 k-points) on 16 vCPUs (AMD EPYC), summing to 90 min.", "PBEsol+U single point, 2 runs (28 atoms, 24 k-points, spin-polarised): 25 to 33 s each on 4 vCPUs (AMD EPYC).", "PBEsol+U single point (28 atoms, 120 k-points, spin-polarised): 23 s on 16 vCPUs (AMD EPYC).", "PBEsol+U search for the lowest filling of the orbitals (28 atoms, 12 k-points, spin-polarised, light settings): 40 s on 4 vCPUs (AMD EPYC).", "PBEsol+U relaxation (28 atoms, 24 k-points, spin-polarised, 6 steps): 21 s on 16 vCPUs (AMD EPYC).", "PBEsol+U single point with band energies, 2 runs (28 atoms, 120 k-points, spin-polarised): 23 s (bands at 21 k-points) and 36 s (bands at 51 k-points) on 16 vCPUs (AMD EPYC).", "PBEsol+U DFPT permittivity and Born charges with their ground state (28 atoms, 72 k-points, further k-points of its own for the field's response, spin-polarised): 2.7 min on 16 vCPUs (AMD EPYC).", "phonopy, phonon spectrum and thermal properties from given force constants (14 atoms): 9 s on 4 vCPUs (Intel Xeon).", "phonopy, phonon density of states from given force constants (14 atoms): 5 s on 4 vCPUs (Intel Xeon).", "phonopy, phonon dispersion from given force constants (14 atoms): 1 s on 4 vCPUs (Intel Xeon).", "Together these used 25 vCPU-hours."]}}